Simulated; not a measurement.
{"formula": "Ca8AuSn2", "space_group": "C2/m", "property": "Mössbauer parameters", "of": {"nucleus": "197Au"}, "method": {"name": "r²SCAN", "program": "dft", "known_error": "Those of linear gold(I) were 11 to 38% too small, and those of square-planar gold(III) up to 1.9 mm/s off, most of all where the measured one is near zero. These runs use the DFT code's usual PAW data, as the ground state did."}, "notes": ["The hyperfine field rests on the calculated magnetic order, leaves out its orbital and dipolar parts, which can be as large, and isn't given as a value. It has hardly been tested at this nucleus, and may be several times off.", "Spin–orbit coupling is left out, which can move the gradients at and beside Au and Sn. In our tests it moved some heavy elements' by next to nothing, and Bi's in Bi₂Se₃ by over half.", "The gradients are those of the magnetic state, whose order, uneven filling of the orbitals or slight distortion can give a site a gradient or an asymmetry that the structure's symmetry forbids.", "The line was fitted to shifts from −1.47 to +2.45 mm/s, so one outside that range may be further off."], "caution": "The crystal's structure or ground state is in some doubt; see the notes after the results.", "values": {"sites": {"Au": {"isomer_shift_mm_per_s": null, "quadrupole_splitting_mm_per_s": -0.56, "Vzz_1e21_V_per_m2": -5.29, "asymmetry": 0.19, "Vzz_axis": "at 16° to its shortest bond (to Ca)", "contact_hyperfine_field_T": null}}}, "structure": {"cell": {"a": 19.297, "b": 5.281, "c": 7.252, "beta": 107.41}, "sites": [["Ca", "4i", 0.0933, 0, 0.4283], ["Ca", "4i", 0.1529, 0, 0.9534], ["Ca", "4i", 0.2904, 0, 0.7038], ["Ca", "4i", 0.474, 0, 0.2044], ["Au", "2a", 0, 0, 0], ["Sn", "4i", 0.3144, 0, 0.2875]], "relaxed_in": "r²SCAN", "starting_structure": "a calculated one from the Alexandria database"}, "ground_state": {"method": "r²SCAN", "program": "dft", "energy_above_hull_meV_per_atom": 50, "magnetic_order": "ferromagnetic", "kind_of_order_is_decided_in_this_method": false}, "notes_on_the_results": {"notes": ["The parameters are for atoms at rest. Velocities are for the γ ray of 77.3 keV. The splitting has the sign of eQVzz, for the ground level's tabulated quadrupole moment Q of +547 mb (Stone, IAEA, INDC(NDS)-0833, 2021).", "At Au the isomer shift comes out as +6.24 mm/s.", "At Au the calculation gives a contact hyperfine field of +71.3 T, counted as positive along the crystal's net spin moment.", "By Löwdin's projections in the DFT code, Au's d orbitals hold 9.64 electrons, and dxy + dx²−y² − (dxz + dyz)/2 − dz² is 0.00, with z along the axis of Vzz. These counts move charge from anions to cations, so they compare only between sites with like neighbours, and to about 0.03 electron. A positive imbalance makes Vzz more positive, but uneven p orbitals, which aren't counted, often outweigh it.", "The isomer shift is against a source in Pt, from the density at the nucleus by a straight line that is fitted to the measured shifts of 12 sites. It misses those by nearly a fifth of their range, so the shift isn't given as a value.", "The remaining notes are on the crystal's structure and ground state.", "The magnetic order is undecided, since the lowest states are too close to rank with confidence. DFT often gives a metal weak moments that the real one lacks, so this one's may not be real."]}, "run_times": {"this_property": ["r²SCAN single point with electric field gradients (11 atoms, 576 k-points, spin-polarised): 4.0 min on 16 vCPUs (Intel Xeon).", "r²SCAN single point with electric field gradients on a coarser k-mesh as a check (11 atoms, 240 k-points, spin-polarised): 2.4 min on 16 vCPUs (Intel Xeon).", "r²SCAN single point (11 atoms, 240 k-points, spin-polarised): 1.8 min on 16 vCPUs (AMD EPYC).", "Together these used 2.2 vCPU-hours."]}}